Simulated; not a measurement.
{"material": "amorphous Ta₆₂Al₂₇Ba₁₁ oxide", "nominal_atomic_percent": {"Al": 8.81, "Ba": 3.59, "O": 67.37, "Ta": 20.23}, "how_its_cells_were_made": "The learned potential PET-MAD-S 1.6 cooled 6 melts of about 103 atoms (starting temperature 4000 to 4400 K) at 88 to 96 K/ps, with its pressure corrected to DFT's, to 45% of their starting temperature, and then to 300 K in a few ps. VASP, in r²SCAN+rVV10 without spin, then relaxed each glass's atoms and volume at 0 K. Springs kept the hot anions from pairing. So fast a quench leaves more disorder than a real glass has, and the composition may really crystallise or unmix.", "cell": "Number 5 of 6. One cell's values scatter about the glass's.", "atoms_in_the_cell": {"Al": 9, "Ba": 4, "O": 70, "Ta": 21}, "structure": {"method": "A learned potential's quench, last relaxed in r²SCAN+rVV10 by our DFT code.", "cubic_cell_side_angstrom": 11.224, "positions_angstrom": {"Al": [[2.45, 6.19, 8.2], [5.44, 7.09, 7.6], [10.71, 3.96, 0.68], [6.84, 10.67, 3.4], [0.6, 3.96, 9.06], [9.31, 3.54, 5.09], [10.5, 6.62, 2.48], [6.09, 4.78, 2.77], [10.28, 9.94, 9.36]], "Ba": [[4.5, 3.92, 5.82], [7.52, 1.49, 10.02], [9.9, 9.95, 5.13], [4.71, 4.54, 10.1]], "O": [[2.83, 7.09, 9.89], [4.36, 10.94, 1.88], [7.63, 9.52, 10.62], [9.78, 2.02, 5.84], [0.54, 2.98, 1.74], [9.72, 5.32, 1.62], [8.39, 6.36, 8.44], [6.57, 6.23, 6.51], [9.84, 7.13, 6.41], [8.24, 6.8, 11.07], [1.78, 8.97, 0.04], [8.45, 0.63, 1.1], [0.48, 2.73, 7.86], [6.33, 3.78, 7.66], [6.2, 5.38, 1.08], [2.14, 4.69, 9.04], [6.7, 8.61, 7.87], [5.12, 10.94, 7.31], [1.81, 9.95, 2.71], [8.38, 0.24, 3.8], [5.05, 3.31, 3.09], [2.7, 10.2, 5.44], [0.83, 8.31, 5.4], [4.66, 5.71, 3.51], [7.62, 2.89, 4.64], [3.4, 0.86, 4.0], [0.48, 0.36, 6.53], [2.37, 8.03, 7.63], [2.81, 6.58, 1.43], [10.99, 4.47, 4.84], [7.26, 5.69, 3.84], [5.58, 2.33, 0.49], [8.72, 4.79, 6.21], [9.41, 8.51, 8.79], [9.69, 0.23, 8.73], [5.92, 6.93, 9.39], [0.72, 0.28, 0.75], [9.74, 6.94, 4.06], [3.1, 1.49, 6.96], [5.08, 1.86, 9.11], [0.65, 5.25, 0.21], [10.25, 9.79, 11.11], [10.35, 4.98, 8.98], [0.8, 6.46, 3.37], [9.15, 3.39, 0.16], [2.98, 2.24, 1.27], [4.09, 5.91, 7.65], [2.23, 4.34, 3.24], [0.41, 7.38, 9.6], [7.76, 10.83, 6.44], [9.86, 2.84, 3.41], [0.74, 9.99, 8.86], [5.49, 10.17, 4.44], [7.38, 4.42, 9.98], [7.5, 3.63, 2.09], [3.42, 8.25, 3.82], [7.48, 8.42, 5.19], [0.34, 2.96, 10.5], [4.65, 8.24, 6.38], [2.42, 6.35, 5.27], [6.35, 1.04, 2.81], [0.08, 7.68, 1.28], [8.92, 2.77, 8.21], [3.62, 10.13, 9.3], [0.73, 6.13, 7.21], [7.27, 9.46, 2.22], [2.48, 1.27, 9.86], [10.08, 9.71, 2.37], [0.71, 1.21, 3.94], [1.92, 2.88, 5.25]], "Ta": [[7.94, 6.6, 5.28], [7.57, 7.83, 9.61], [8.11, 2.05, 3.1], [1.94, 0.98, 5.45], [3.64, 10.28, 3.43], [7.95, 4.39, 8.06], [2.88, 6.09, 3.29], [6.33, 9.78, 6.38], [2.19, 8.98, 9.33], [10.38, 1.55, 7.5], [7.99, 4.91, 0.53], [10.36, 6.74, 8.31], [1.48, 6.85, 0.1], [4.76, 1.84, 1.98], [3.91, 0.7, 8.46], [2.86, 8.3, 5.7], [1.57, 1.8, 0.16], [0.19, 6.53, 5.28], [8.58, 10.05, 1.03], [0.49, 9.71, 1.39], [0.7, 3.12, 3.69]]}}, "density": {"method": "The volume that VASP's r²SCAN+rVV10 gave after the learned potential's quench.", "known_error": "It was 4% from the measured density (root mean square) in 45 oxide glasses and dense films.", "g_per_cm3": 6.71}, "thermal_conductivity": {"method": "Calculated by the harmonic theory of Allen and Feldman, in r²SCAN+rVV10 without spin, by our plane-wave PAW DFT code. That relaxed the cell's atoms again at its volume, to 0.003 eV/Å, and found its force constants by perturbation theory, at 500 eV and Γ. They were interpolated to 4×4×4 wavevectors, with the long-ranged forces of the Born charges. A mode's diffusivity sums its couplings to the others by the heat flux, and we gave that sum's delta function a Gaussian's standard deviation of 1.1 meV, which is four spacings of the lower half of the modes. The modes have Bose–Einstein statistics, and the structure is frozen at every temperature. Anharmonicity, the long free paths of sound waves, any electrons' heat and a film's interfaces are left out.", "known_error": "It usually reads low, and it failed its check on films. For about 55 bulk oxide glasses at room temperature, it gave a median 0.8 of the measured value, and 0.65 to 1.1 for eight in ten. About a quarter of those were measured as diffusivities, which we multiplied by our own heat capacities. For 19 oxide and nitride films the median was 0.8 too, but that range was 0.5 to 1.6, and it predicted the changes between one laboratory's films no better than assuming none. In–Zn and In–Ga–Zn oxides read 0.45 to 0.75, and no oxide of Hf or Zr could be checked. Other temperatures are nearly unchecked, and the cold values can be much lower still, as Si₃N₄'s was at 100 K.", "at_300_k_w_per_m_k": 0.641, "along_x_y_and_z_at_300_k_w_per_m_k": [0.644, 0.587, 0.693], "by_temperature_w_per_m_k": {"100 K": 0.324, "150 K": 0.44, "200 K": 0.527, "250 K": 0.592, "300 K": 0.641, "400 K": 0.706, "500 K": 0.745, "600 K": 0.768}}, "dielectric_response": {"method": "Perturbation theory in r²SCAN+rVV10 by our DFT code, on a shifted 2×2×2 mesh, with the ions' part from the harmonic modes at Γ. One soft mode can dominate that part in a cell.", "known_error": "These weren't themselves checked against measurements. In 356 oxide cells both constants were a median 2% above those of a method in VASP, whose static constant erred by about 25% against measured oxides. That one was 1.6 to 1.8 times too high for five of nine films with much La or Zr, and only 0.4 to 0.6 of the four highest measured constants, those of Nb₂O₅, SrTa₂O₆, LaLuO₃ and a bismuth borate.", "electronic_dielectric_constant": 3.8, "static_dielectric_constant": 15.9, "mean_born_charges_e": {"Al": 3.07, "Ba": 2.92, "O": -2.26, "Ta": 5.65}}, "run_times": ["r²SCAN+rVV10 relaxation, perturbation theory with a field and Allen–Feldman sums in our DFT code (104 atoms): 593 s on 16 vCPUs (AMD EPYC)."]}